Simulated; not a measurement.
{"formula": "NiGeTeO6", "space_group": "P-31c", "property": "electric field gradients and quadrupole couplings", "method": {"name": "r²SCAN+U (U = 2.4 eV on Ni)", "program": "our DFT code", "known_error": "In our tests on 74 crystals, none a known magnet or with a U, 83 quadrupole couplings lay typically 10% from the measured ones, but small ones can be far off, and in four salts with nearly degenerate d orbitals Fe's Mössbauer splittings were mostly 1.6 to 3 times too large."}, "notes": ["The gradients are for atoms at rest. Vzz is the tensor's principal value of largest size. A coupling is the size of eQVzz/h, for the isotope's tabulated quadrupole moment Q (Stone, IAEA, INDC(NDS)-0833, 2021).", "Spin–orbit coupling is left out, which can move the gradients at and beside Te. In our tests it moved some heavy elements' by next to nothing, and Bi's in Bi₂Se₃ by over half.", "The gradient at Ni is less sure than the known error says. In our repeats of gradients over 0.3 × 10²¹ V/m² that passed our other checks, our DFT code's and VASP's sizes differed by over a quarter at 17 of 48 sites of Ni and 12 of 44 of Ir, against 4% of all others.", "The gradients are those of the magnetic state, whose order, uneven filling of the orbitals or slight distortion can give a site a gradient or an asymmetry that the structure's symmetry forbids. Where it makes a site's atoms differ, the largest is given. An NQR line leaves out the hyperfine field of that order, which would split it.", "The remaining notes are on the crystal's structure and ground state.", "In our tests on oxides of divalent Mn or Ni, the gap in r²SCAN with a U was mostly too narrow, by up to 1.8 eV.", "r²SCAN+U can choose the wrong magnetic order, or give one to a crystal that really has none."], "structure": {"cell": {"a": 4.97, "c": 8.908}, "sites": [["Ni", "2b", 0, 0, 0], ["Ge", "2c", "1/3", "2/3", 0.25], ["Te", "2d", "2/3", "1/3", 0.25], ["O", "12i", 0.005, 0.3579, 0.1335]], "relaxed_in": "r²SCAN+U (U = 2.4 eV on Ni)", "starting_structure": "a calculated one from the Alexandria database"}, "values": {"sites": {"Ni": {"Vzz_1e21_V_per_m2": -0.45, "asymmetry": 0.0, "isotope": "61Ni", "quadrupole_coupling_size_MHz": 1.76, "highest_NQR_line_MHz": 0.881}, "Ge": {"Vzz_1e21_V_per_m2": 2.39, "asymmetry": 0.0, "isotope": "73Ge", "quadrupole_coupling_size_MHz": 11.3, "highest_NQR_line_MHz": 1.89}, "Te": {"Vzz_1e21_V_per_m2": 4.65, "asymmetry": 0.0}, "O": {"Vzz_1e21_V_per_m2": -12.4, "asymmetry": 0.57, "Vzz_axis": "at 83° to its shortest bond (to Ge)", "isotope": "17O", "quadrupole_coupling_size_MHz": 7.65, "highest_NQR_line_MHz": 2.17}}}, "ground_state": {"method": "r²SCAN+U", "program": "our DFT code", "energy_above_hull_meV_per_atom": 18, "magnetic_order": "antiferromagnetic"}, "notes_on_the_results": {"notes": ["By Löwdin's projections, O's p orbital along the axis of Vzz holds 1.88 electrons, and the two across it 1.60 each on average. These counts move charge from anions to cations, so they compare only between sites with like neighbours, and to about 0.03 electron. In our tests such counts followed large changes of a gradient, but not always those of about 10%."]}, "run_times": {"this_property": ["Our DFT code, r²SCAN+U single point with electric field gradients (18 atoms, 320 k-points, spin-polarised): 27 s on 16 vCPUs (AMD EPYC).", "Our DFT code, r²SCAN+U single point (18 atoms, 320 k-points, spin-polarised): 34 s on 16 vCPUs (AMD EPYC).", "Together these used 16 vCPU-minutes."]}}